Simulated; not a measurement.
{"material": "monolayer PdS₂ on Cu₃Au(111)", "family": "contacts to monolayer semiconductors", "design": {"channel": "PdS2", "contact": "Cu3Au", "face": null}, "system": "monolayer PdS₂ on Cu₃Au(111)", "channel": "PdS₂", "contact": "Cu₃Au", "contact_structure": "L1₂", "contact_face": "(111)", "method": "One unstrained sheet on a slab of the contact, relaxed in r²SCAN+rVV10 by our DFT code, with 0.1 eV of Gaussian smearing, from a structure that the learned potential PET-MAD had chosen and relaxed. The free sheet's HSE06 band edges, with spin–orbit shifts from r²SCAN in VASP, are placed by the electrostatic potential at the sheet's innermost atoms. The values are the cells' weighted mean.", "check_against_measurements": {"summary": "Against published spectra of 18 monolayers on clean conductors (such as those of Bruix et al.), hole barriers were 0.20 eV off (root mean square, and 0.64 at worst), and the change from one channel to another 0.13 eV off, while three monolayer transistors' electron barriers (Xing et al. and Liu et al.) were 0.16 to 0.63 eV under the calculated ones. The change from one contact to another is much less sure: in those spectra it was 0.23 eV off, no better than predicting no change (0.20), and in devices, mostly of thicker flakes that were calculated as one sheet, it was 0.34 eV off against 0.42, a gain that rests on one laboratory's series, with only 5 of 14 large calculated changes measured at half their size or more. One more measured contact gave no result, as its relaxation didn't settle. A later comparison, with one spectrum each of MoSSe, WSSe, PtTe₂, phosphorene, arsenene and PbI₂ (such as that of Sakano et al.), was worse: their hole barriers were 0.38 eV off (0.73 for phosphorene), and a change of channel 0.41 eV, against 0.73 for predicting none. Beyond those, only the dichalcogenides of Mo and W, PtSe₂, InSe and GaSe were compared. The other properties, the metallic compounds and most of the other contacts weren't.", "properties": {"electron barrier": {"bar": "missed, with an error of 0.23 eV in a change of contact in spectra, against 0.20 for predicting no change, though it met the bar in devices and, over all the spectra, for a change of channel", "least_change_taken_as_resolved": "0.45 eV"}, "hole barrier": {"bar": "missed, with an error of 0.23 eV in a change of contact in spectra, against 0.20 for predicting no change, though it met the bar in devices and, over all the spectra, for a change of channel", "least_change_taken_as_resolved": "0.45 eV"}}, "failed": {"a barrier's change between two contacts, against spectra": "an error in a change of 0.23 eV, against a bar of 0.40 and 0.20 for predicting no change, though it beat that against devices"}}, "limits": "This is an ideal, clean and static contact to an undoped sheet, unlike a metal that is evaporated straight onto one. The free sheet's edges are moved rigidly, which leaves out the contact's screening of the gap and the mixing of their states. Barriers read from transistors can be far lower. Only pure Fe, Co and Ni have spin, and no charge density wave is looked for, though a contact's free top layer can relax into one. The sheet can shift one thin slab's work function by up to about 0.3 eV.", "caution": "Some of these results are doubtful; see the notes after them.", "definitions": "The electron barrier is the sheet's conduction edge less the Fermi level, and the hole barrier the Fermi level less its valence edge. The spacing is between the two facing planes of atoms. The work of separation parts the two without letting either relax.", "free_sheet": {"structure": "pentagonal", "lattice_A": [5.407, 5.526], "ionisation_energy_eV": 6.224, "electron_affinity_eV": 3.987}, "values": {"electron_barrier_eV": 0.526, "hole_barrier_eV": 1.711, "work_function_of_slab_underside_eV": 4.91, "vacuum_level_change_on_adding_sheet_eV": -0.332, "rigid_work_of_separation_J_per_m2": 0.998, "spacing_between_outer_planes_A": 2.246}, "cells": [{"contact_thickness": "5 planes", "contact_strains": [0.0286, 0.0116], "area_A2": 149.4, "weight": 0.5, "values": {"electron_barrier_eV": 0.522, "hole_barrier_eV": 1.715, "work_function_of_slab_underside_eV": 4.913, "vacuum_level_change_on_adding_sheet_eV": -0.338, "rigid_work_of_separation_J_per_m2": 0.986, "spacing_between_outer_planes_A": 2.25}, "largest_force_eV_per_A": 0.03, "structure_from_learned_potential": {"cell_A": [[5.407, 0.0, 0.0], [0.0, 27.63, 0.0], [0.0, 0.0, 26.242]], "symbols": ["S", "S", "Pd", "Pd", "S", "S", "S", "S", "Pd", "Pd", "S", "S", "S", "S", "Pd", "Pd", "S", "S", "S", "S", "Pd", "Pd", "S", "S", "S", "S", "Pd", "Pd", "S", "S", "Au", "Au", "Au", "Au", "Au", "Au", "Cu", "Cu", "Cu", "Cu", "Cu", "Cu", "Cu", "Cu", "Cu", "Cu", "Cu", "Cu", "Cu", "Cu", "Cu", "Cu", "Cu", "Cu", "Au", "Au", "Au", "Au", "Au", "Au", "Cu", "Cu", "Cu", "Cu", "Cu", "Cu", "Cu", "Cu", "Cu", "Cu", "Cu", "Cu", "Cu", "Cu", "Cu", "Cu", "Cu", "Cu", "Au", "Au", "Au", "Au", "Au", "Au", "Cu", "Cu", "Cu", "Cu", "Cu", "Cu", "Cu", "Cu", "Cu", "Cu", "Cu", "Cu", "Cu", "Cu", "Cu", "Cu", "Cu", "Cu", "Au", "Au", "Au", "Au", "Au", "Au", "Cu", "Cu", "Cu", "Cu", "Cu", "Cu", "Cu", "Cu", "Cu", "Cu", "Cu", "Cu", "Cu", "Cu", "Cu", "Cu", "Cu", "Cu", "Au", "Au", "Au", "Au", "Au", "Au", "Cu", "Cu", "Cu", "Cu", "Cu", "Cu", "Cu", "Cu", "Cu", "Cu", "Cu", "Cu", "Cu", "Cu", "Cu", "Cu", "Cu", "Cu"], "positions_A": [[0.515, 0.585, 18.881], [2.038, 3.329, 19.156], [2.62, 1.264, 18.212], [5.334, 4.044, 18.524], [3.167, 4.658, 18.023], [4.763, 1.973, 17.752], [0.435, 6.174, 19.238], [2.038, 8.969, 19.152], [2.552, 6.8, 18.554], [5.326, 9.523, 18.381], [3.165, 10.034, 17.684], [4.706, 7.342, 17.886], [0.536, 11.69, 18.921], [2.216, 14.399, 18.887], [2.648, 12.266, 18.108], [5.515, 15.077, 18.227], [3.377, 15.786, 17.763], [4.828, 12.888, 17.582], [0.692, 17.142, 19.164], [2.294, 19.991, 19.242], [2.803, 17.858, 18.533], [5.583, 20.614, 18.56], [3.431, 21.157, 17.89], [4.97, 18.47, 18.03], [0.691, 22.782, 19.151], [2.194, 25.507, 18.925], [2.809, 23.338, 18.381], [5.487, 26.081, 18.111], [3.306, 26.699, 17.577], [4.97, 23.85, 17.685], [2.61, 23.052, 15.512], [-0.02, 18.394, 15.556], [2.654, 13.773, 15.5], [0.1, 9.239, 15.513], [2.727, 4.579, 15.556], [0.056, -0.044, 15.498], [3.947, 25.383, 15.507], [1.183, 20.765, 15.488], [3.954, 16.094, 15.53], [1.35, 11.532, 15.522], [4.129, 6.921, 15.606], [1.356, 2.296, 15.547], [-0.068, 22.995, 15.565], [2.66, 18.326, 15.495], [0.019, 13.785, 15.524], [2.774, 9.179, 15.568], [5.452, 4.509, 15.494], [2.687, -0.03, 15.525], [1.353, 25.341, 15.523], [3.978, 20.731, 15.608], [1.346, 16.11, 15.542], [4.16, 11.568, 15.506], [1.522, 6.949, 15.49], [4.149, 2.274, 15.527], [0.0, 24.56, 13.435], [2.704, 19.955, 13.435], [5.407, 15.35, 13.435], [2.704, 10.745, 13.435], [5.407, 6.14, 13.435], [2.704, 1.535, 13.435], [1.352, 26.863, 13.424], [4.055, 22.258, 13.424], [1.352, 17.653, 13.424], [4.055, 13.048, 13.424], [1.352, 8.443, 13.424], [4.055, 3.838, 13.424], [2.704, 24.56, 13.424], [0.0, 19.955, 13.424], [2.704, 15.35, 13.424], [0.0, 10.745, 13.424], [2.704, 6.14, 13.424], [0.0, 1.535, 13.424], [4.055, 26.863, 13.424], [1.352, 22.258, 13.424], [4.055, 17.653, 13.424], [1.352, 13.048, 13.424], [4.055, 8.443, 13.424], [1.352, 3.838, 13.424], [2.704, 26.095, 11.296], [5.407, 21.49, 11.296], [2.704, 16.885, 11.296], [5.407, 12.28, 11.296], [2.704, 7.675, 11.296], [5.407, 3.07, 11.296], [4.055, 0.768, 11.304], [1.352, 23.793, 11.304], [4.055, 19.188, 11.304], [1.352, 14.583, 11.304], [4.055, 9.978, 11.304], [1.352, 5.373, 11.304], [0.0, 26.095, 11.304], [2.704, 21.49, 11.304], [0.0, 16.885, 11.304], [2.704, 12.28, 11.304], [0.0, 7.675, 11.304], [2.704, 3.07, 11.304], [1.352, 0.768, 11.304], [4.055, 23.793, 11.304], [1.352, 19.188, 11.304], [4.055, 14.583, 11.304], [1.352, 9.978, 11.304], [4.055, 5.373, 11.304], [0.0, 0.0, 9.204], [2.704, 23.025, 9.204], [0.0, 18.42, 9.204], [2.704, 13.815, 9.204], [0.0, 9.21, 9.204], [2.704, 4.605, 9.204], [1.352, 2.302, 9.159], [4.055, 25.328, 9.159], [1.352, 20.723, 9.159], [4.055, 16.118, 9.159], [1.352, 11.513, 9.159], [4.055, 6.908, 9.159], [2.704, 0.0, 9.159], [0.0, 23.025, 9.159], [2.704, 18.42, 9.159], [0.0, 13.815, 9.159], [2.704, 9.21, 9.159], [0.0, 4.605, 9.159], [4.055, 2.302, 9.159], [1.352, 25.328, 9.159], [4.055, 20.723, 9.159], [1.352, 16.118, 9.159], [4.055, 11.513, 9.159], [1.352, 6.908, 9.159], [2.704, 1.535, 7.0], [5.407, 24.56, 7.0], [2.704, 19.955, 7.0], [0.0, 15.35, 7.0], [2.704, 10.745, 7.0], [0.0, 6.14, 7.0], [4.055, 3.838, 7.091], [1.352, 26.863, 7.091], [4.055, 22.258, 7.091], [1.352, 17.653, 7.091], [4.055, 13.048, 7.091], [1.352, 8.443, 7.091], [5.407, 1.535, 7.091], [2.704, 24.56, 7.091], [5.407, 19.955, 7.091], [2.704, 15.35, 7.091], [5.407, 10.745, 7.091], [2.704, 6.14, 7.091], [1.352, 3.838, 7.091], [4.055, 26.863, 7.091], [1.352, 22.258, 7.091], [4.055, 17.653, 7.091], [1.352, 13.048, 7.091], [4.055, 8.443, 7.091]]}, "structure_after_dft": {"cell_A": [[5.407, 0.0, 0.0], [0.0, 27.63, 0.0], [0.0, 0.0, 26.242]], "symbols": ["S", "S", "Pd", "Pd", "S", "S", "S", "S", "Pd", "Pd", "S", "S", "S", "S", "Pd", "Pd", "S", "S", "S", "S", "Pd", "Pd", "S", "S", "S", "S", "Pd", "Pd", "S", "S", "Au", "Au", "Au", "Au", "Au", "Au", "Cu", "Cu", "Cu", "Cu", "Cu", "Cu", "Cu", "Cu", "Cu", "Cu", "Cu", "Cu", "Cu", "Cu", "Cu", "Cu", "Cu", "Cu", "Au", "Au", "Au", "Au", "Au", "Au", "Cu", "Cu", "Cu", "Cu", "Cu", "Cu", "Cu", "Cu", "Cu", "Cu", "Cu", "Cu", "Cu", "Cu", "Cu", "Cu", "Cu", "Cu", "Au", "Au", "Au", "Au", "Au", "Au", "Cu", "Cu", "Cu", "Cu", "Cu", "Cu", "Cu", "Cu", "Cu", "Cu", "Cu", "Cu", "Cu", "Cu", "Cu", "Cu", "Cu", "Cu", "Au", "Au", "Au", "Au", "Au", "Au", "Cu", "Cu", "Cu", "Cu", "Cu", "Cu", "Cu", "Cu", "Cu", "Cu", "Cu", "Cu", "Cu", "Cu", "Cu", "Cu", "Cu", "Cu", "Au", "Au", "Au", "Au", "Au", "Au", "Cu", "Cu", "Cu", "Cu", "Cu", "Cu", "Cu", "Cu", "Cu", "Cu", "Cu", "Cu", "Cu", "Cu", "Cu", "Cu", "Cu", "Cu"], "positions_A": [[0.56, 0.596, 18.841], [2.082, 3.332, 19.183], [2.67, 1.294, 18.152], [5.361, 4.065, 18.511], [3.174, 4.664, 18.02], [4.832, 1.99, 17.674], [0.448, 6.193, 19.26], [2.033, 8.986, 19.16], [2.563, 6.821, 18.536], [5.314, 9.539, 18.353], [3.138, 10.029, 17.656], [4.728, 7.34, 17.859], [0.528, 11.702, 18.931], [2.199, 14.409, 18.849], [2.635, 12.276, 18.068], [5.496, 15.106, 18.169], [3.341, 15.802, 17.693], [4.836, 12.886, 17.525], [0.677, 17.148, 19.187], [2.306, 20.008, 19.259], [2.804, 17.878, 18.52], [5.598, 20.635, 18.537], [3.434, 21.156, 17.861], [4.987, 18.477, 18.024], [0.718, 22.8, 19.157], [2.225, 25.518, 18.933], [2.844, 23.355, 18.354], [5.525, 26.093, 18.067], [3.322, 26.697, 17.517], [5.019, 23.846, 17.657], [2.624, 23.048, 15.484], [-0.013, 18.392, 15.535], [2.662, 13.775, 15.467], [0.087, 9.234, 15.483], [2.719, 4.578, 15.536], [0.049, -0.042, 15.464], [3.943, 25.378, 15.475], [1.205, 20.762, 15.467], [3.976, 16.095, 15.482], [1.338, 11.53, 15.495], [4.113, 6.921, 15.567], [1.333, 2.305, 15.518], [-0.058, 22.978, 15.544], [2.67, 18.34, 15.467], [0.028, 13.795, 15.486], [2.768, 9.163, 15.545], [5.443, 4.525, 15.467], [2.682, -0.02, 15.488], [1.369, 25.343, 15.493], [3.999, 20.733, 15.57], [1.369, 16.12, 15.511], [4.168, 11.563, 15.474], [1.5, 6.947, 15.468], [4.129, 2.277, 15.479], [0.0, 24.56, 13.426], [2.704, 19.955, 13.426], [5.407, 15.35, 13.426], [2.704, 10.745, 13.426], [5.407, 6.14, 13.426], [2.704, 1.535, 13.426], [1.352, 26.863, 13.402], [4.055, 22.258, 13.402], [1.352, 17.653, 13.402], [4.055, 13.048, 13.402], [1.352, 8.443, 13.402], [4.055, 3.838, 13.402], [2.704, 24.56, 13.402], [0.0, 19.955, 13.402], [2.704, 15.35, 13.402], [0.0, 10.745, 13.402], [2.704, 6.14, 13.402], [0.0, 1.535, 13.402], [4.055, 26.863, 13.402], [1.352, 22.258, 13.402], [4.055, 17.653, 13.402], [1.352, 13.048, 13.402], [4.055, 8.443, 13.402], [1.352, 3.838, 13.402], [2.704, 26.095, 11.295], [5.407, 21.49, 11.295], [2.704, 16.885, 11.295], [5.407, 12.28, 11.295], [2.704, 7.675, 11.295], [5.407, 3.07, 11.295], [4.055, 0.768, 11.309], [1.352, 23.793, 11.309], [4.055, 19.188, 11.309], [1.352, 14.583, 11.309], [4.055, 9.978, 11.309], [1.352, 5.373, 11.309], [0.0, 26.095, 11.309], [2.704, 21.49, 11.309], [0.0, 16.885, 11.309], [2.704, 12.28, 11.309], [0.0, 7.675, 11.309], [2.704, 3.07, 11.309], [1.352, 0.768, 11.309], [4.055, 23.793, 11.309], [1.352, 19.188, 11.309], [4.055, 14.583, 11.309], [1.352, 9.978, 11.309], [4.055, 5.373, 11.309], [0.0, 0.0, 9.225], [2.704, 23.025, 9.225], [0.0, 18.42, 9.225], [2.704, 13.815, 9.225], [0.0, 9.21, 9.225], [2.704, 4.605, 9.225], [1.352, 2.302, 9.185], [4.055, 25.328, 9.185], [1.352, 20.723, 9.185], [4.055, 16.118, 9.185], [1.352, 11.513, 9.185], [4.055, 6.908, 9.185], [2.704, 0.0, 9.185], [0.0, 23.025, 9.185], [2.704, 18.42, 9.185], [0.0, 13.815, 9.185], [2.704, 9.21, 9.185], [0.0, 4.605, 9.185], [4.055, 2.302, 9.185], [1.352, 25.328, 9.185], [4.055, 20.723, 9.185], [1.352, 16.118, 9.185], [4.055, 11.513, 9.185], [1.352, 6.908, 9.185], [2.704, 1.535, 7.046], [5.407, 24.56, 7.046], [2.704, 19.955, 7.046], [0.0, 15.35, 7.046], [2.704, 10.745, 7.046], [0.0, 6.14, 7.046], [4.055, 3.838, 7.13], [1.352, 26.863, 7.13], [4.055, 22.258, 7.13], [1.352, 17.653, 7.13], [4.055, 13.048, 7.13], [1.352, 8.443, 7.13], [5.407, 1.535, 7.13], [2.704, 24.56, 7.13], [5.407, 19.955, 7.13], [2.704, 15.35, 7.13], [5.407, 10.745, 7.13], [2.704, 6.14, 7.13], [1.352, 3.838, 7.13], [4.055, 26.863, 7.13], [1.352, 22.258, 7.13], [4.055, 17.653, 7.13], [1.352, 13.048, 7.13], [4.055, 8.443, 7.13]]}}, {"contact_thickness": "6 planes", "contact_strains": [0.0286, 0.0116], "area_A2": 149.4, "weight": 0.5, "values": {"electron_barrier_eV": 0.529, "hole_barrier_eV": 1.708, "work_function_of_slab_underside_eV": 4.906, "vacuum_level_change_on_adding_sheet_eV": -0.326, "rigid_work_of_separation_J_per_m2": 1.011, "spacing_between_outer_planes_A": 2.241}, "largest_force_eV_per_A": 0.025, "structure_from_learned_potential": {"cell_A": [[5.407, 0.0, 0.0], [0.0, 27.63, 0.0], [0.0, 0.0, 28.379]], "symbols": ["S", "S", "Pd", "Pd", "S", "S", "S", "S", "Pd", "Pd", "S", "S", "S", "S", "Pd", "Pd", "S", "S", "S", "S", "Pd", "Pd", "S", "S", "S", "S", "Pd", "Pd", "S", "S", "Au", "Au", "Au", "Au", "Au", "Au", "Cu", "Cu", "Cu", "Cu", "Cu", "Cu", "Cu", "Cu", "Cu", "Cu", "Cu", "Cu", "Cu", "Cu", "Cu", "Cu", "Cu", "Cu", "Au", "Au", "Au", "Au", "Au", "Au", "Cu", "Cu", "Cu", "Cu", "Cu", "Cu", "Cu", "Cu", "Cu", "Cu", "Cu", "Cu", "Cu", "Cu", "Cu", "Cu", "Cu", "Cu", "Au", "Au", "Au", "Au", "Au", "Au", "Cu", "Cu", "Cu", "Cu", "Cu", "Cu", "Cu", "Cu", "Cu", "Cu", "Cu", "Cu", "Cu", "Cu", "Cu", "Cu", "Cu", "Cu", "Au", "Au", "Au", "Au", "Au", "Au", "Cu", "Cu", "Cu", "Cu", "Cu", "Cu", "Cu", "Cu", "Cu", "Cu", "Cu", "Cu", "Cu", "Cu", "Cu", "Cu", "Cu", "Cu", "Au", "Au", "Au", "Au", "Au", "Au", "Cu", "Cu", "Cu", "Cu", "Cu", "Cu", "Cu", "Cu", "Cu", "Cu", "Cu", "Cu", "Cu", "Cu", "Cu", "Cu", "Cu", "Cu", "Au", "Au", "Au", "Au", "Au", "Au", "Cu", "Cu", "Cu", "Cu", "Cu", "Cu", "Cu", "Cu", "Cu", "Cu", "Cu", "Cu", "Cu", "Cu", "Cu", "Cu", "Cu", "Cu"], "positions_A": [[3.391, 18.175, 21.286], [4.891, 20.9, 21.06], [5.51, 18.732, 20.518], [8.183, 21.473, 20.249], [6.002, 22.094, 19.714], [7.67, 19.242, 19.821], [3.208, 23.608, 21.02], [4.734, 26.352, 21.296], [5.315, 24.286, 20.354], [8.03, 27.067, 20.664], [5.863, 27.681, 20.161], [7.455, 24.996, 19.893], [3.131, 29.198, 21.373], [4.735, 31.992, 21.288], [5.249, 29.824, 20.69], [8.022, 32.546, 20.518], [5.861, 33.057, 19.82], [7.401, 30.366, 20.02], [3.229, 34.714, 21.058], [4.909, 37.423, 21.02], [5.342, 35.289, 20.244], [8.209, 38.1, 20.356], [6.07, 38.81, 19.894], [7.522, 35.909, 19.714], [3.389, 40.165, 21.296], [4.993, 43.014, 21.379], [5.499, 40.882, 20.666], [8.282, 43.637, 20.696], [6.13, 44.18, 20.028], [7.668, 41.494, 20.166], [2.76, 22.981, 17.638], [-0.097, 18.447, 17.65], [2.68, 13.79, 17.694], [-0.052, 9.168, 17.638], [2.802, 4.633, 17.651], [0.023, -0.028, 17.694], [4.061, 25.319, 17.682], [1.245, 20.777, 17.642], [3.884, 16.16, 17.624], [1.254, 11.488, 17.664], [4.054, 6.925, 17.657], [1.423, 2.315, 17.74], [-0.016, 22.995, 17.659], [2.632, 18.389, 17.7], [-0.046, 13.721, 17.629], [2.722, 9.182, 17.659], [5.476, 4.573, 17.7], [2.749, -0.095, 17.63], [1.45, 25.3, 17.663], [4.056, 20.736, 17.658], [1.27, 16.126, 17.744], [4.05, 11.507, 17.675], [1.458, 6.963, 17.64], [4.222, 2.342, 17.623], [0.0, 24.56, 15.567], [2.704, 19.955, 15.567], [5.407, 15.35, 15.567], [2.704, 10.745, 15.567], [5.407, 6.14, 15.567], [2.704, 1.535, 15.567], [1.352, 26.863, 15.562], [4.055, 22.258, 15.562], [1.352, 17.653, 15.562], [4.055, 13.048, 15.562], [1.352, 8.443, 15.562], [4.055, 3.838, 15.562], [2.704, 24.56, 15.562], [0.0, 19.955, 15.562], [2.704, 15.35, 15.562], [0.0, 10.745, 15.562], [2.704, 6.14, 15.562], [0.0, 1.535, 15.562], [4.055, 26.863, 15.562], [1.352, 22.258, 15.562], [4.055, 17.653, 15.562], [1.352, 13.048, 15.562], [4.055, 8.443, 15.562], [1.352, 3.838, 15.562], [2.704, 26.095, 13.434], [5.407, 21.49, 13.434], [2.704, 16.885, 13.434], [5.407, 12.28, 13.434], [2.704, 7.675, 13.434], [5.407, 3.07, 13.434], [4.055, 0.768, 13.435], [1.352, 23.793, 13.435], [4.055, 19.188, 13.435], [1.352, 14.583, 13.435], [4.055, 9.978, 13.435], [1.352, 5.373, 13.435], [0.0, 26.095, 13.435], [2.704, 21.49, 13.435], [0.0, 16.885, 13.435], [2.704, 12.28, 13.435], [0.0, 7.675, 13.435], [2.704, 3.07, 13.435], [1.352, 0.768, 13.435], [4.055, 23.793, 13.435], [1.352, 19.188, 13.435], [4.055, 14.583, 13.435], [1.352, 9.978, 13.435], [4.055, 5.373, 13.435], [0.0, 0.0, 11.299], [2.704, 23.025, 11.299], [0.0, 18.42, 11.299], [2.704, 13.815, 11.299], [0.0, 9.21, 11.299], [2.704, 4.605, 11.299], [1.352, 2.302, 11.303], [4.055, 25.328, 11.303], [1.352, 20.723, 11.303], [4.055, 16.118, 11.303], [1.352, 11.513, 11.303], [4.055, 6.908, 11.303], [2.704, 0.0, 11.303], [0.0, 23.025, 11.303], [2.704, 18.42, 11.303], [0.0, 13.815, 11.303], [2.704, 9.21, 11.303], [0.0, 4.605, 11.303], [4.055, 2.302, 11.303], [1.352, 25.328, 11.303], [4.055, 20.723, 11.303], [1.352, 16.118, 11.303], [4.055, 11.513, 11.303], [1.352, 6.908, 11.303], [2.704, 1.535, 9.203], [5.407, 24.56, 9.203], [2.704, 19.955, 9.203], [0.0, 15.35, 9.203], [2.704, 10.745, 9.203], [0.0, 6.14, 9.203], [4.055, 3.838, 9.159], [1.352, 26.863, 9.159], [4.055, 22.258, 9.159], [1.352, 17.653, 9.159], [4.055, 13.048, 9.159], [1.352, 8.443, 9.159], [5.407, 1.535, 9.159], [2.704, 24.56, 9.159], [5.407, 19.955, 9.159], [2.704, 15.35, 9.159], [5.407, 10.745, 9.159], [2.704, 6.14, 9.159], [1.352, 3.838, 9.159], [4.055, 26.863, 9.159], [1.352, 22.258, 9.159], [4.055, 17.653, 9.159], [1.352, 13.048, 9.159], [4.055, 8.443, 9.159], [0.0, 3.07, 7.0], [2.704, 26.095, 7.0], [0.0, 21.49, 7.0], [2.704, 16.885, 7.0], [0.0, 12.28, 7.0], [2.704, 7.675, 7.0], [1.352, 5.373, 7.092], [4.055, 0.768, 7.092], [1.352, 23.793, 7.092], [4.055, 19.188, 7.092], [1.352, 14.583, 7.092], [4.055, 9.978, 7.092], [2.704, 3.07, 7.092], [0.0, 26.095, 7.092], [2.704, 21.49, 7.092], [0.0, 16.885, 7.092], [2.704, 12.28, 7.092], [0.0, 7.675, 7.092], [4.055, 5.373, 7.092], [1.352, 0.768, 7.092], [4.055, 23.793, 7.092], [1.352, 19.188, 7.092], [4.055, 14.583, 7.092], [1.352, 9.978, 7.092]]}, "structure_after_dft": {"cell_A": [[5.407, 0.0, 0.0], [0.0, 27.63, 0.0], [0.0, 0.0, 28.379]], "symbols": ["S", "S", "Pd", "Pd", "S", "S", "S", "S", "Pd", "Pd", "S", "S", "S", "S", "Pd", "Pd", "S", "S", "S", "S", "Pd", "Pd", "S", "S", "S", "S", "Pd", "Pd", "S", "S", "Au", "Au", "Au", "Au", "Au", "Au", "Cu", "Cu", "Cu", "Cu", "Cu", "Cu", "Cu", "Cu", "Cu", "Cu", "Cu", "Cu", "Cu", "Cu", "Cu", "Cu", "Cu", "Cu", "Au", "Au", "Au", "Au", "Au", "Au", "Cu", "Cu", "Cu", "Cu", "Cu", "Cu", "Cu", "Cu", "Cu", "Cu", "Cu", "Cu", "Cu", "Cu", "Cu", "Cu", "Cu", "Cu", "Au", "Au", "Au", "Au", "Au", "Au", "Cu", "Cu", "Cu", "Cu", "Cu", "Cu", "Cu", "Cu", "Cu", "Cu", "Cu", "Cu", "Cu", "Cu", "Cu", "Cu", "Cu", "Cu", "Au", "Au", "Au", "Au", "Au", "Au", "Cu", "Cu", "Cu", "Cu", "Cu", "Cu", "Cu", "Cu", "Cu", "Cu", "Cu", "Cu", "Cu", "Cu", "Cu", "Cu", "Cu", "Cu", "Au", "Au", "Au", "Au", "Au", "Au", "Cu", "Cu", "Cu", "Cu", "Cu", "Cu", "Cu", "Cu", "Cu", "Cu", "Cu", "Cu", "Cu", "Cu", "Cu", "Cu", "Cu", "Cu", "Au", "Au", "Au", "Au", "Au", "Au", "Cu", "Cu", "Cu", "Cu", "Cu", "Cu", "Cu", "Cu", "Cu", "Cu", "Cu", "Cu", "Cu", "Cu", "Cu", "Cu", "Cu", "Cu"], "positions_A": [[3.411, 18.195, 21.269], [4.931, 20.912, 21.052], [5.54, 18.746, 20.475], [8.23, 21.479, 20.185], [6.025, 22.084, 19.632], [7.713, 19.239, 19.771], [3.253, 23.619, 20.953], [4.786, 26.353, 21.306], [5.364, 24.313, 20.27], [8.065, 27.086, 20.633], [5.878, 27.686, 20.145], [7.527, 25.014, 19.792], [3.145, 29.218, 21.376], [4.736, 32.011, 21.272], [5.26, 29.842, 20.654], [8.014, 32.56, 20.475], [5.84, 33.052, 19.77], [7.424, 30.365, 19.976], [3.219, 34.726, 21.052], [4.9, 37.432, 20.958], [5.326, 35.292, 20.185], [8.197, 38.126, 20.283], [6.039, 38.827, 19.807], [7.53, 35.902, 19.638], [3.369, 40.169, 21.309], [5.004, 43.033, 21.375], [5.495, 40.9, 20.64], [8.297, 43.657, 20.655], [6.134, 44.18, 19.978], [7.679, 41.5, 20.149], [2.752, 22.982, 17.593], [-0.079, 18.442, 17.61], [2.695, 13.784, 17.663], [-0.042, 9.168, 17.595], [2.788, 4.629, 17.609], [0.01, -0.031, 17.664], [4.035, 25.328, 17.645], [1.243, 20.77, 17.602], [3.912, 16.154, 17.593], [1.278, 11.489, 17.606], [4.038, 6.922, 17.618], [1.404, 2.311, 17.69], [-0.024, 23.012, 17.613], [2.65, 18.367, 17.667], [-0.033, 13.736, 17.593], [2.733, 9.197, 17.612], [5.466, 4.552, 17.668], [2.739, -0.079, 17.593], [1.421, 25.302, 17.603], [4.075, 20.736, 17.616], [1.299, 16.124, 17.692], [4.074, 11.513, 17.639], [1.461, 6.955, 17.601], [4.2, 2.339, 17.594], [0.0, 24.56, 15.547], [2.704, 19.955, 15.547], [5.407, 15.35, 15.547], [2.704, 10.745, 15.547], [5.407, 6.14, 15.547], [2.704, 1.535, 15.547], [1.352, 26.863, 15.529], [4.055, 22.258, 15.529], [1.352, 17.653, 15.529], [4.055, 13.048, 15.529], [1.352, 8.443, 15.529], [4.055, 3.838, 15.529], [2.704, 24.56, 15.529], [0.0, 19.955, 15.529], [2.704, 15.35, 15.529], [0.0, 10.745, 15.529], [2.704, 6.14, 15.529], [0.0, 1.535, 15.529], [4.055, 26.863, 15.529], [1.352, 22.258, 15.529], [4.055, 17.653, 15.529], [1.352, 13.048, 15.529], [4.055, 8.443, 15.529], [1.352, 3.838, 15.529], [2.704, 26.095, 13.429], [5.407, 21.49, 13.429], [2.704, 16.885, 13.429], [5.407, 12.28, 13.429], [2.704, 7.675, 13.429], [5.407, 3.07, 13.429], [4.055, 0.768, 13.43], [1.352, 23.793, 13.43], [4.055, 19.188, 13.43], [1.352, 14.583, 13.43], [4.055, 9.978, 13.43], [1.352, 5.373, 13.43], [0.0, 26.095, 13.43], [2.704, 21.49, 13.43], [0.0, 16.885, 13.43], [2.704, 12.28, 13.43], [0.0, 7.675, 13.43], [2.704, 3.07, 13.43], [1.352, 0.768, 13.43], [4.055, 23.793, 13.43], [1.352, 19.188, 13.43], [4.055, 14.583, 13.43], [1.352, 9.978, 13.43], [4.055, 5.373, 13.43], [0.0, 0.0, 11.314], [2.704, 23.025, 11.314], [0.0, 18.42, 11.314], [2.704, 13.815, 11.314], [0.0, 9.21, 11.314], [2.704, 4.605, 11.314], [1.352, 2.302, 11.321], [4.055, 25.328, 11.321], [1.352, 20.723, 11.321], [4.055, 16.118, 11.321], [1.352, 11.513, 11.321], [4.055, 6.908, 11.321], [2.704, 0.0, 11.321], [0.0, 23.025, 11.321], [2.704, 18.42, 11.321], [0.0, 13.815, 11.321], [2.704, 9.21, 11.321], [0.0, 4.605, 11.321], [4.055, 2.302, 11.321], [1.352, 25.328, 11.321], [4.055, 20.723, 11.321], [1.352, 16.118, 11.321], [4.055, 11.513, 11.321], [1.352, 6.908, 11.321], [2.704, 1.535, 9.24], [5.407, 24.56, 9.24], [2.704, 19.955, 9.24], [0.0, 15.35, 9.24], [2.704, 10.745, 9.24], [0.0, 6.14, 9.24], [4.055, 3.838, 9.203], [1.352, 26.863, 9.203], [4.055, 22.258, 9.203], [1.352, 17.653, 9.203], [4.055, 13.048, 9.203], [1.352, 8.443, 9.203], [5.407, 1.535, 9.203], [2.704, 24.56, 9.203], [5.407, 19.955, 9.203], [2.704, 15.35, 9.203], [5.407, 10.745, 9.203], [2.704, 6.14, 9.203], [1.352, 3.838, 9.203], [4.055, 26.863, 9.203], [1.352, 22.258, 9.203], [4.055, 17.653, 9.203], [1.352, 13.048, 9.203], [4.055, 8.443, 9.203], [0.0, 3.07, 7.061], [2.704, 26.095, 7.061], [0.0, 21.49, 7.061], [2.704, 16.885, 7.061], [0.0, 12.28, 7.061], [2.704, 7.675, 7.061], [1.352, 5.373, 7.147], [4.055, 0.768, 7.147], [1.352, 23.793, 7.147], [4.055, 19.188, 7.147], [1.352, 14.583, 7.147], [4.055, 9.978, 7.147], [2.704, 3.07, 7.147], [0.0, 26.095, 7.147], [2.704, 21.49, 7.147], [0.0, 16.885, 7.147], [2.704, 12.28, 7.147], [0.0, 7.675, 7.147], [4.055, 5.373, 7.147], [1.352, 0.768, 7.147], [4.055, 23.793, 7.147], [1.352, 19.188, 7.147], [4.055, 14.583, 7.147], [1.352, 9.978, 7.147]]}}], "notes_on_the_results": {"known_limit": "For monolayer PdS₂ on Cu₃Au(111), the barriers depend on where in the sheet its HSE06 edges are lined up. If r²SCAN+rVV10's potential is read at the face that is away from the contact, in place of the innermost atoms, the electron barrier is about 0.14 eV higher, and the hole barrier as much lower, which is 6% of the sheet's gap. Which reading is the better is untested here, so that is an uncertainty, and not a correction. Both come from the same runs of our DFT code, and differ because the contact doesn't shift the potential evenly through the sheet.", "notes": ["in the first cell, the atoms of the sheet's lowest plane lie from 2.02 to 2.53 Å over the contact's top plane, and the barriers are means over places that differ by up to 0.10 eV", "in the second cell, the atoms of the sheet's lowest plane lie from 2.01 to 2.52 Å over the contact's top plane, and the barriers are means over places that differ by up to 0.11 eV", "some of the sheet's atoms lie about a bond's length from the contact's, so mixed states may lie in its gap"]}, "run_times": ["starting structure from the learned potential PET-MAD, 2 runs (150 to 174 atoms): 135 s each on 16 vCPUs (Intel Xeon).", "r²SCAN+rVV10 relaxation in our DFT code, 2 runs (150 to 174 atoms): 2,168 to 3,939 s each on 60 vCPUs (Intel Xeon).", "r²SCAN+rVV10 single point in our DFT code, 2 runs (150 to 174 atoms): 414 to 586 s each on 60 vCPUs (AMD EPYC).", "r²SCAN+rVV10 single points on the whole and its two parts in our DFT code, 2 runs (150 to 174 atoms): 1,039 to 2,890 s each on 60 vCPUs (AMD EPYC, Intel Xeon)."]}